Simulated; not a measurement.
{"formula": "CuZn", "space_group": "Pm-3m", "property": "the elastic constants, and the bulk, shear and Young's moduli", "method": {"name": "small strains, starting from the crystal as relaxed in BEEF-vdW", "program": "VASP 6.6.1", "run_in": "BEEF-vdW", "as_run": ["VASP strained the relaxed crystal, in BEEF-vdW."], "in_general": "The cell is strained slightly along each independent direction, its atoms are relaxed, and the elastic constants are read from the stresses, in the ground state's own method and magnetic order. The moduli are Hill's means for a dense polycrystal at 0 K. They say how a perfect crystal gives at first, and nothing of when it yields or breaks. Our DFT code, VASP or ABINIT gives the forces and stresses, and our own scripts fit the constants to them. Outside our DFT code they also relax the atoms, and they correct VASP's stress for its cutoff."}, "notes": ["VASP strained the relaxed crystal, in BEEF-vdW."], "caution": "Some of these results are doubtful; see the notes after them.", "structure": {"cell": {"a": 2.993}, "sites": [["Cu", "1a", 0, 0, 0], ["Zn", "1b", 0.5, 0.5, 0.5]], "relaxed_in": "BEEF-vdW", "starting_structure": "a measured one from the Crystallography Open Database"}, "values": {"bulk_modulus_in_GPa": 103, "shear_modulus_in_GPa": 33, "Young's_modulus_in_GPa": 90}, "notes_on_the_results": {"notes": ["Elastic constants in GPa (atoms relaxed under strains of about 2%): C₁₁ = 113, C₁₂ = 98.4, C₄₄ = 78.5.", "A polycrystal, by Hill's mean: bulk modulus 103 GPa, shear modulus 33.3 GPa, Young's modulus 90.1 GPa, Poisson's ratio 0.35. The crystal is so anisotropic that the mean is only a rough guide, since Reuss's and Voigt's bounds put the shear modulus between 16.4 and 50.1 GPa."]}, "run_times": {"this_calculation": ["The learned potential PET-OMat, finite-difference Hessian to precondition DFT's relaxation, 2 runs (2 atoms): 1 s each on 4 vCPUs (Intel Xeon).", "VASP, BEEF-vdW relaxation in a fixed cell for the elastic constants, 2 runs (2 atoms, 27×27×27 k-mesh, 1 step): 3.8 to 3.9 min each on 16 vCPUs (AMD EPYC).", "Together these used 2.1 vCPU-hours."]}}